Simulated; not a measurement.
{"formula": "Fe2TiTe3", "space_group": "P2_1/m", "property": "band gap", "method": {"name": "HSE06, without phonons or spin–orbit coupling", "program": "dft", "known_error": "In our tests HSE06 left no gap in two magnets that are measured to have one of about 1 eV or more."}, "notes": ["The calculation keeps the crystal's symmetry, so it could miss a gap that needs orbitals or charges to order, or atoms to pair.", "The remaining notes are on the crystal's structure and ground state.", "r²SCAN+rVV10 can give a metal moments that are too large, or that the real one lacks, and can choose the wrong order.", "r²SCAN puts the magnetic metals Cr, Fe and Co too low in energy beside many of their compounds, so this crystal's energy above the hull may be too high."], "caution": "Some of these results are doubtful; see the notes after them.", "structure": {"cell": {"a": 7.828, "b": 3.706, "c": 10.396, "beta": 104.21}, "sites": [["Fe", "2e", 0.0334, 0.25, 0.4319], ["Fe", "2e", 0.6079, 0.25, 0.091], ["Ti", "2e", 0.2239, 0.25, 0.7101], ["Te", "2e", 0.5813, 0.25, 0.8346], ["Te", "2e", 0.7161, 0.25, 0.4852], ["Te", "2e", 0.949, 0.25, 0.1695]], "relaxed_in": "r²SCAN+rVV10", "starting_structure": "a calculated one from the Alexandria database"}, "values": {"band_gap_eV": 0.0}, "ground_state": {"method": "r²SCAN+rVV10", "program": "dft", "energy_above_hull_meV_per_atom": 53, "band_gap_eV": 0.0, "band_gap_with_spin_orbit_eV": 0.0, "magnetic_order": "antiferromagnetic"}, "notes_on_the_results": {"notes": ["The bands touch, cross or nearly do, so any gap is under 0.05 eV.", "The band edges aren't followed once the gap has closed, so how far the bands overlap or have crossed is unknown.", "HSE06's state is the lower of two that were found with the d or f orbitals filled differently, by 1 meV per atom."]}, "run_times": {"this_property": ["HSE06 single point with band energies, 2 runs (24 atoms, 30 k-points, bands at 7 k-points, spin-polarised): 3.1 to 4.0 min each on 32 vCPUs.", "PBEsol+U single point, 4 runs (24 atoms, 8 k-points, spin-polarised): 30 to 81 s each on 4 vCPUs (Intel Xeon), summing to 3.6 min.", "PBEsol+U search for the lowest filling of the orbitals (24 atoms, 8 k-points, spin-polarised, light settings): 3.6 min on 16 vCPUs (AMD EPYC).", "Together these used 5.0 vCPU-hours."]}}